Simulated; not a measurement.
{"formula": "YFeGe2", "space_group": "P2_1/m", "property": "orbital make-up of the electronic states", "method": {"name": "r²SCAN, with Löwdin's projections of the states", "program": "our DFT code", "known_error": "In our tests on 61 crystals, our DFT code and VASP agreed within 0.05 eV on a centre and 1 point on a share nine times in ten, but another choice of orbitals often changes a share by 10 to 60% of itself, and typically moves a centre by 0.1 eV, or by 0.3 for an early metal's d and 0.7 for a metal's p."}, "notes": ["Our DFT code projects the states on free atoms' orbitals, made orthogonal by Löwdin's method, and our own script averages over energy, so counts and shares are approximate.", "A shell's centre is the mean energy of the middle 80% of its filled states, over all its element's atoms, and its marks are the means around their 10% and 90% points. Its count includes its share of the bonds, so a formally empty shell has one too.", "Energies are from the Fermi level, and states are counted down to −12 eV, or −17 for Y 4d, Ge 4s and Ge 4p. A shell may have gaps between its marks, so its centre is a mean and needn't be a level. Weight in a distant band can pull a mark far out, and the centre too.", "Densities of states are of both spins, and are converged to about 5%, except beside narrow peaks and in dips. Those at the Fermi level are averaged over about 0.1 eV, so beside a steep edge they take in its tail.", "The rest of the states lies in shells that aren't named, such as most elements' outer s, or in no orbital, as between the atoms. Most metals' empty p shells aren't projected on, so their neighbours' counts and shares take in part of that weight.", "The d shell of Y is wide enough to take in part of the neighbours' states, so its weight in the filled states and at the Fermi level can be too high.", "The remaining notes are on the crystal's structure and ground state.", "r²SCAN puts the magnetic metals Cr, Fe and Co too low in energy beside many of their compounds, so one that has been made can seem unstable, most of all where that element is among its competing phases.", "r²SCAN can give a metal moments that are too large, or that the real one lacks, and can choose the wrong order."], "caution": "The crystal's structure or ground state is in some doubt; see the notes after the results.", "structure": {"cell": {"a": 4.321, "b": 4.196, "c": 8.292, "beta": 103.56}, "sites": [["Y", "2e", 0.1366, 0.25, 0.2147], ["Fe", "2e", 0.369, 0.25, 0.6227], ["Ge", "2e", 0.423, 0.25, 0.9056], ["Ge", "2e", 0.7991, 0.25, 0.4996]], "relaxed_in": "r²SCAN", "starting_structure": "a calculated one from the Materials Project"}, "values": {"filled_shells": {"Y 4d": {"electrons_per_atom": 2.1, "centre_eV": -2.64, "lower_mark_eV": -8.4, "upper_mark_eV": -0.4}, "Fe 3d": {"electrons_per_atom": 7.0, "centre_eV": -2.13, "lower_mark_eV": -4.1, "upper_mark_eV": -0.5}, "Ge 4s": {"electrons_per_atom": 1.4, "centre_eV": -9.18, "lower_mark_eV": -11.3, "upper_mark_eV": -4.9}, "Ge 4p": {"electrons_per_atom": 2.9, "centre_eV": -3.44, "lower_mark_eV": -7.1, "upper_mark_eV": -1.1}}, "states_at_the_fermi_level_per_eV_per_atom": 0.49, "mean_states_per_eV_per_atom_in_ranges_from_the_fermi_level": {"−1.5 to 0 eV": 0.67, "−0.3 to 0 eV": 0.49, "0 to 0.3 eV": 0.4, "0 to 1.5 eV": 0.47}, "shares_at_the_fermi_level_percent": {"Fe 3d": 43, "Y 4d": 26, "Ge 4p": 23, "Ge 4s": 3, "the rest": 6}, "states_at_the_fermi_level_per_eV_per_atom_of_its_element": {"Y 4d": 0.5, "Fe 3d": 0.83, "Ge 4s": 0.034, "Ge 4p": 0.22}}, "ground_state": {"method": "r²SCAN", "program": "our DFT code", "energy_above_hull_meV_per_atom": 81, "magnetic_order": "antiferromagnetic"}, "notes_on_the_results": {"notes": ["Within 1.5 eV of the Fermi level the density of states, per eV and atom and averaged over about 0.1 eV, is highest (0.90) at −0.55 eV. Within 1.5 eV of the Fermi level it is lowest (0.33) at +0.30 eV.", "The remaining notes are on the crystal's structure and ground state.", "The crystal's relaxation began in space group Cmcm with 8 atoms in the primitive cell, and didn't keep that symmetry.", "Against the structure on which the magnetic orders were first compared, the lowest one's relaxation strains the crystal by up to 2.9% and shifts atoms by up to 0.25 Å."]}, "run_times": {"this_property": ["Our DFT code, r²SCAN single point with density of states (16 atoms, 225 k-points, 1,024-point k-mesh for the density of states, spin-polarised): 76 s on 16 vCPUs (AMD EPYC)."]}}